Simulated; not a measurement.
{"formula": "CaAu2SnS4", "space_group": "I222", "property": "lattice thermal conductivity", "of": {"temperature_K": 300}, "method": {"name": "harmonic phonons by finite displacements in r²SCAN+rVV10", "program": "Our DFT code for the forces and phonopy 4.13 for the interpolation, with our own scripts for the force constants and sums", "known_error": "In our tests of r²SCAN, 11 of 136 crystals with a measured structure had an imaginary mode, and in 7 crystals whose lowest mode was at 20i to 73i cm⁻¹, VASP's lay within 9 cm⁻¹ of it."}, "notes": ["Wavevectors q are in the reciprocal axes of the conventional cell.", "The values leave out spin–orbit coupling.", "The remaining notes are on the crystal's structure and ground state.", "The gap in r²SCAN+rVV10 is typically 20 to 30% too narrow, by our tests."], "caution": "Some of these results are doubtful; see the notes after them.", "values": {"conductivity_W_per_m_K": null}, "structure": {"cell": {"a": 6.436, "b": 7.096, "c": 8.528}, "sites": [["Ca", "2a", 0, 0, 0], ["Au", "4h", 0.5, 0.2819, 0], ["Sn", "2d", 0, 0.5, 0], ["S", "8k", 0.2091, 0.2891, 0.8404]], "relaxed_in": "r²SCAN+rVV10", "starting_structure": "a calculated one from the Alexandria database"}, "ground_state": {"method": "r²SCAN+rVV10", "program": "our DFT code", "energy_above_hull_meV_per_atom": 90, "magnetic_order": "none"}, "notes_on_the_results": {"notes": ["No conductivity was calculated, since the Boltzmann equation needs every phonon to be real.", "There are imaginary modes at 4 of the 5 wavevectors that were calculated. The lowest calculated mode is 74i cm⁻¹ at the zone-boundary point q = (0, 0, 1). It has 62% of its kinetic energy on Ca and 36% on S. Ca moves furthest. So the crystal would distort at 0 K, unless zero-point motion prevents it. Heat can make such a structure stable, which harmonic phonons can't show."]}, "run_times": {"this_property": ["Our DFT code, r²SCAN+rVV10 single point, 15 runs (8 atoms, 128 k-points): 21 to 35 s each on 4 vCPUs (AMD EPYC), summing to 7.0 min.", "Our DFT code, r²SCAN+rVV10 single point, 43 runs (16 atoms, 64 k-points): 8 to 21 s each on 16 vCPUs (AMD EPYC), summing to 10 min.", "Our DFT code, r²SCAN DFPT permittivity and Born charges with their ground state (8 atoms, 96 k-points, further k-points of its own for the field's response): 19 s on 16 vCPUs (AMD EPYC).", "phonopy, phonon spectrum and thermal properties from given force constants (8 atoms): 3 s on 4 vCPUs (Intel Xeon).", "phonopy, phonon density of states from given force constants (8 atoms): 2 s on 4 vCPUs (Intel Xeon).", "Together these used 3.3 vCPU-hours."]}}